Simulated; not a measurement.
{"formula": "Ni4Zn3Sn", "space_group": "I4/mmm", "property": "orbital make-up of the electronic states", "method": {"name": "r²SCAN, with Löwdin's projections of the states", "program": "our DFT code", "known_error": "In our tests on 61 crystals, our DFT code and VASP agreed within 0.05 eV on a centre and 1 point on a share nine times in ten, but another choice of orbitals often changes a share by 10 to 60% of itself, and typically moves a centre by 0.1 eV, or by 0.3 for an early metal's d and 0.7 for a metal's p."}, "notes": ["Our DFT code projects the states on free atoms' orbitals, made orthogonal by Löwdin's method, and our own script averages over energy, so counts and shares are approximate.", "A shell's centre is the mean energy of the middle 80% of its filled states, over all its element's atoms, and its marks are the means around their 10% and 90% points. Its count includes its share of the bonds, so a formally empty shell has one too.", "In our tests against measurement (in arXiv:1505.05245 and arXiv:2007.11150), r²SCAN put the d states of Zn and Cd 1.6 to 3.2 eV too high.", "Energies are from the Fermi level, and states are counted down to −12 eV, or −17 for Zn 3d, Sn 5s and Sn 5p. A shell may have gaps between its marks, so its centre is a mean and needn't be a level. Weight in a distant band can pull a mark far out, and the centre too.", "Densities of states are of both spins, and are converged to about 5%, except beside narrow peaks and in dips. Those at the Fermi level are averaged over about 0.1 eV, so beside a steep edge they take in its tail.", "The rest of the states lies in shells that aren't named, such as most elements' outer s, or in no orbital, as between the atoms. Most metals' empty p shells aren't projected on, so their neighbours' counts and shares take in part of that weight.", "These states are calculated without spin–orbit coupling, which would split Sn 5p."], "values": {"filled_shells": {"Ni 3d": {"electrons_per_atom": 9.1, "centre_eV": -1.9, "lower_mark_eV": -3.5, "upper_mark_eV": -1.0}, "Zn 3d": {"electrons_per_atom": 10.0, "centre_eV": -7.56, "lower_mark_eV": -7.9, "upper_mark_eV": -6.9}, "Sn 5s": {"electrons_per_atom": 1.5, "centre_eV": -8.82, "lower_mark_eV": -11.1, "upper_mark_eV": -4.3}, "Sn 5p": {"electrons_per_atom": 3.5, "centre_eV": -4.55, "lower_mark_eV": -8.0, "upper_mark_eV": -1.3}}, "states_at_the_fermi_level_per_eV_per_atom": 0.58, "mean_states_per_eV_per_atom_in_ranges_from_the_fermi_level": {"−1.5 to 0 eV": 1.2, "−0.3 to 0 eV": 0.55, "0 to 0.3 eV": 0.48, "0 to 1.5 eV": 0.32}, "shares_at_the_fermi_level_percent": {"Ni 3d": 66, "Sn 5p": 9, "Sn 5s": 1, "Zn 3d": 1, "the rest": 23}, "states_at_the_fermi_level_per_eV_per_atom_of_its_element": {"Ni 3d": 0.77, "Zn 3d": 0.011, "Sn 5s": 0.054, "Sn 5p": 0.44}}, "structure": {"cell": {"a": 3.985, "c": 12.6}, "sites": [["Ni", "8g", 0, 0.5, 0.1318], ["Zn", "2a", 0, 0, 0], ["Zn", "4e", 0, 0, 0.2474], ["Sn", "2b", 0, 0, 0.5]], "relaxed_in": "r²SCAN", "starting_structure": "a calculated one from the Alexandria database"}, "ground_state": {"method": "r²SCAN", "program": "our DFT code", "energy_above_hull_meV_per_atom": 53, "magnetic_order": "none"}, "notes_on_the_results": {"notes": ["Within 1.5 eV of the Fermi level the density of states, per eV and atom and averaged over about 0.1 eV, is highest (3.53) at −1.35 eV. It stays above half of that from −2.03 to −1.12 eV, which reaches beyond those 1.5 eV. Within 1.5 eV of the Fermi level it is lowest (0.20) at the upper end of that range."]}, "run_times": {"this_property": ["Our DFT code, r²SCAN single point with density of states (8 atoms, 9×9×9 k-mesh, 17×17×17 k-mesh for the density of states): 20 s on 16 vCPUs (AMD EPYC)."]}}